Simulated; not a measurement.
{"material": "Ru(0001) on HfO₂(111) (baddeleyite structure)", "family": "metal films on oxides and halides", "design": {"metal": "Ru(0001)", "substrate": "HfO2(111)"}, "interface": "Ru(0001) on HfO₂(111) (baddeleyite structure)", "metal_structure": "hcp", "model": "A clean film on a clean face, at 0 K. It is strained to a common cell with at least six of its atoms to a layer, and never to a smaller one or a multiple of that, even where the two lattices match, so it usually meets the face at many different sites. The work of adhesion is the work to part them, or twice the metal's surface energy if that is less. The contact angle follows from it by the Young–Dupré equation.", "method": "r²SCAN+rVV10 with PAW at 450 eV, in the DFT code. The learned potential PET-MAD searched for the face's reconstruction and the film's placing, and DFT relaxed the lowest that it found, with the ceramic's lower half held and the film's outer layers rigid. There is no dipole correction. Each material's crystal and surface energy, and an insulator's band edges, were calculated once beforehand, and aren't among this design's timed runs.", "check_against_measurements": {"summary": "The work of adhesion was compared with published wetting, mostly read at second hand (Harding 1970, Ogino 1973, Li 1992, Gladkikh 2015, and others). Nearly all is of liquid drops, whose works were divided by 0.78, the median ratio of the liquids' measured tensions to the calculated surface energies. On 46 pairs, changes were 0.73 J/m² off, against 0.84 for predicting none, but changes of substrate alone were no better than predicting none, and Fe, Co and Ni on silica came out about 1 J/m² too low. So the least change is supported only for a change of metal. A single contact angle, fitted to all pairs, does better, at 0.60. Pairs that reacted in the laboratory were left out, though some are allowed here, such as Ti on MgO. The angle was not scored, and the height and the barrier are unchecked. Three pairs that were found later, on Y₂O₃ and BaTiO₃, were missed by 0.4 to 0.6 J/m², and leave those figures nearly as they are. Only 16 of the listed crystals were compared, so the rest are unchecked, as are films of Sb, Bi and compounds.", "properties": {"work of adhesion": {"bar": "missed, with an error in a change of 0.73 J/m² where at most 0.45 was allowed, and 73% of signs right where 80% were needed", "least_change_taken_as_resolved": "0.8 J/m²"}}, "failed": {"a work of adhesion's change between two substrates": "an error in a change of 0.68 J/m², against a bar of 0.45 and 0.60 for predicting no change"}}, "work_of_adhesion_J_per_m2": 1.48, "work_to_part_J_per_m2": 1.48, "work_to_part_before_sides_relax_J_per_m2": 1.84, "work_to_part_by_PET_MAD_J_per_m2": 0.87, "contact_angle_degrees": 123, "metal_surface_energy_J_per_m2": 3.24, "ceramic_surface_energy_mean_of_both_faces_J_per_m2": 1.7, "first_layer_above_highest_ceramic_atom_angstrom": 1.75, "first_layer_to_nearest_ceramic_atom": {"Ru–O": {"least_angstrom": 2.03, "mean_angstrom": 2.54}, "Ru–Hf": {"least_angstrom": 2.98, "mean_angstrom": 3.19}}, "area_angstrom2": 97.4, "film_principal_strains": [0.0347, -0.0651], "angle_as_laid_between_film_shortest_in_plane_bond_and_face_shortest_repeat_degrees": 17.5, "k_mesh": [4, 2, 1], "electron_barrier_with_HSE06_edges_eV": 2.09, "ceramic_HSE06_gap_on_its_mesh_eV": 5.71, "barrier_range_over_the_middle_atoms_eV": 0.96, "barrier_definition": "The bulk's HSE06 conduction edge, lined up on the electrostatic potential at the slab's middle atoms, less the slab's r²SCAN+rVV10 Fermi level. The range is the span of those atoms' line-ups. That span is between single sites of a thin, relaxed slab, and isn't the mean's error. In 101 test designs the innermost atoms alone moved the mean by at most about 0.25 eV.", "bulk_HSE06_and_r2SCAN_edges_seconds_on_16_CPUs": 60, "structure_relaxed_by_PET_MAD": {"cell_angstrom": [[7.267, 0.0, 0.0], [1.064, 13.404, 0.0], [0.0, 0.0, 27.044]], "elements": ["O", "O", "O", "O", "O", "O", "O", "O", "Hf", "Hf", "Hf", "Hf", "Hf", "Hf", "Hf", "Hf", "O", "O", "O", "O", "O", "O", "O", "O", "O", "O", "O", "O", "O", "O", "O", "O", "Hf", "Hf", "Hf", "Hf", "Hf", "Hf", "Hf", "Hf", "O", "O", "O", "O", "O", "O", "O", "O", "O", "O", "O", "O", "O", "O", "O", "O", "Hf", "Hf", "Hf", "Hf", "Hf", "Hf", "Hf", "Hf", "O", "O", "O", "O", "O", "O", "O", "O", "Ru", "Ru", "Ru", "Ru", "Ru", "Ru", "Ru", "Ru", "Ru", "Ru", "Ru", "Ru", "Ru", "Ru", "Ru", "Ru", "Ru", "Ru", "Ru", "Ru", "Ru", "Ru", "Ru", "Ru", "Ru", "Ru", "Ru", "Ru", "Ru", "Ru", "Ru", "Ru", "Ru", "Ru", "Ru", "Ru", "Ru", "Ru", "Ru", "Ru", "Ru", "Ru", "Ru", "Ru", "Ru", "Ru", "Ru", "Ru", "Ru", "Ru", "Ru", "Ru", "Ru", "Ru", "Ru", "Ru", "Ru", "Ru", "Ru", "Ru", "Ru", "Ru", "Ru", "Ru"], "positions_angstrom": [[3.306, 3.54, 5.5], [7.472, 10.242, 5.5], [6.206, 2.864, 5.762], [3.104, 9.566, 5.762], [1.013, 5.406, 5.832], [5.178, 12.108, 5.832], [4.812, 6.222, 6.024], [1.711, 12.924, 6.024], [2.962, 5.24, 6.432], [7.127, 11.941, 6.432], [6.527, 4.831, 6.506], [3.426, 11.533, 6.506], [4.325, 2.302, 6.684], [1.224, 9.004, 6.684], [0.366, 1.568, 6.77], [4.532, 8.27, 6.77], [5.73, 0.674, 7.08], [2.629, 7.376, 7.08], [2.417, 1.566, 7.152], [6.583, 8.268, 7.152], [4.611, 4.088, 7.614], [1.51, 10.79, 7.614], [0.294, 3.426, 7.744], [4.459, 10.128, 7.744], [6.773, 5.786, 8.302], [3.672, 12.488, 8.302], [2.439, 5.121, 8.471], [6.604, 11.823, 8.471], [0.431, 0.906, 8.705], [4.596, 7.608, 8.705], [4.34, 1.838, 8.887], [1.239, 8.54, 8.887], [2.438, 0.87, 9.251], [6.603, 7.572, 9.251], [5.83, 0.379, 9.336], [2.729, 7.081, 9.336], [0.58, 4.411, 9.484], [4.746, 11.113, 9.484], [4.009, 3.934, 9.592], [0.915, 10.626, 9.61], [2.131, 2.959, 9.968], [6.309, 9.66, 9.982], [5.997, 3.896, 10.173], [2.895, 10.621, 10.226], [0.887, 6.347, 10.356], [5.078, 13.03, 10.369], [3.825, 5.74, 10.501], [7.971, 12.411, 10.554], [6.128, 1.359, 11.149], [3.02, 8.074, 11.142], [1.871, 0.734, 11.258], [6.051, 7.43, 11.298], [4.022, 3.347, 11.655], [0.924, 9.946, 11.738], [0.657, 4.103, 11.764], [4.866, 10.766, 11.806], [6.021, 3.154, 12.154], [2.941, 9.837, 12.193], [2.188, 2.614, 12.117], [6.328, 9.292, 12.168], [8.347, 13.367, 12.329], [4.084, 6.601, 12.325], [7.56, 6.131, 12.372], [4.573, 12.881, 12.407], [5.655, 5.254, 12.739], [2.685, 12.058, 12.803], [2.253, 6.026, 12.928], [6.561, 12.788, 13.109], [0.392, 1.904, 13.022], [4.481, 8.494, 13.091], [3.504, 1.339, 13.102], [7.457, 7.925, 13.377], [5.231, 11.964, 15.189], [7.163, 13.615, 15.125], [6.53, 16.178, 15.195], [5.904, 18.657, 15.063], [9.9, 12.762, 15.039], [9.113, 15.352, 15.084], [8.489, 17.839, 15.172], [7.794, 20.404, 15.188], [7.068, 22.944, 15.234], [11.832, 14.529, 15.125], [11.143, 17.006, 15.171], [10.496, 19.492, 15.04], [9.685, 22.077, 15.057], [7.964, 11.117, 15.193], [12.44, 21.261, 15.102], [11.641, 23.691, 15.224], [6.436, 10.944, 17.294], [8.39, 12.613, 17.228], [7.676, 15.096, 17.221], [6.954, 17.64, 17.268], [11.006, 11.781, 17.255], [10.306, 14.273, 17.165], [9.616, 16.779, 17.231], [8.943, 19.302, 17.215], [8.197, 21.814, 17.289], [5.68, 13.463, 17.253], [12.254, 15.959, 17.257], [11.572, 18.479, 17.19], [10.868, 20.975, 17.16], [10.13, 23.481, 17.251], [6.225, 20.136, 17.195], [12.795, 22.66, 17.291], [5.289, 12.002, 19.416], [7.238, 13.678, 19.416], [6.53, 16.191, 19.416], [5.821, 18.704, 19.416], [9.897, 12.84, 19.416], [9.188, 15.354, 19.416], [8.479, 17.867, 19.416], [7.771, 20.38, 19.416], [7.062, 22.893, 19.416], [11.847, 14.516, 19.416], [11.138, 17.029, 19.416], [10.429, 19.542, 19.416], [9.72, 22.055, 19.416], [7.947, 11.165, 19.416], [12.379, 21.218, 19.416], [11.67, 23.731, 19.416], [6.411, 10.886, 21.544], [8.361, 12.561, 21.544], [7.652, 15.074, 21.544], [6.943, 17.588, 21.544], [11.019, 11.723, 21.544], [10.311, 14.237, 21.544], [9.602, 16.75, 21.544], [8.893, 19.263, 21.544], [8.184, 21.776, 21.544], [5.702, 13.399, 21.544], [12.26, 15.912, 21.544], [11.552, 18.425, 21.544], [10.843, 20.938, 21.544], [10.134, 23.452, 21.544], [6.234, 20.101, 21.544], [12.792, 22.614, 21.544]]}, "structure_relaxed_by_DFT": {"cell_angstrom": [[7.267, 0.0, 0.0], [1.064, 13.404, 0.0], [0.0, 0.0, 27.044]], "elements": ["O", "O", "O", "O", "O", "O", "O", "O", "Hf", "Hf", "Hf", "Hf", "Hf", "Hf", "Hf", "Hf", "O", "O", "O", "O", "O", "O", "O", "O", "O", "O", "O", "O", "O", "O", "O", "O", "Hf", "Hf", "Hf", "Hf", "Hf", "Hf", "Hf", "Hf", "O", "O", "O", "O", "O", "O", "O", "O", "O", "O", "O", "O", "O", "O", "O", "O", "Hf", "Hf", "Hf", "Hf", "Hf", "Hf", "Hf", "Hf", "O", "O", "O", "O", "O", "O", "O", "O", "Ru", "Ru", "Ru", "Ru", "Ru", "Ru", "Ru", "Ru", "Ru", "Ru", "Ru", "Ru", "Ru", "Ru", "Ru", "Ru", "Ru", "Ru", "Ru", "Ru", "Ru", "Ru", "Ru", "Ru", "Ru", "Ru", "Ru", "Ru", "Ru", "Ru", "Ru", "Ru", "Ru", "Ru", "Ru", "Ru", "Ru", "Ru", "Ru", "Ru", "Ru", "Ru", "Ru", "Ru", "Ru", "Ru", "Ru", "Ru", "Ru", "Ru", "Ru", "Ru", "Ru", "Ru", "Ru", "Ru", "Ru", "Ru", "Ru", "Ru", "Ru", "Ru", "Ru", "Ru"], "positions_angstrom": [[3.306, 3.54, 5.5], [7.472, 10.242, 5.5], [6.206, 2.864, 5.762], [3.104, 9.566, 5.762], [1.013, 5.406, 5.832], [5.178, 12.108, 5.832], [4.812, 6.222, 6.024], [1.711, 12.924, 6.024], [2.962, 5.24, 6.432], [7.127, 11.941, 6.432], [6.527, 4.831, 6.506], [3.426, 11.533, 6.506], [4.325, 2.302, 6.684], [1.224, 9.004, 6.684], [0.366, 1.568, 6.77], [4.532, 8.27, 6.77], [5.73, 0.674, 7.08], [2.629, 7.376, 7.08], [2.417, 1.566, 7.152], [6.583, 8.268, 7.152], [4.611, 4.088, 7.614], [1.51, 10.79, 7.614], [0.294, 3.426, 7.744], [4.459, 10.128, 7.744], [6.773, 5.786, 8.302], [3.672, 12.488, 8.302], [2.439, 5.121, 8.471], [6.604, 11.823, 8.471], [0.431, 0.906, 8.705], [4.596, 7.608, 8.705], [4.34, 1.838, 8.887], [1.239, 8.54, 8.887], [2.438, 0.87, 9.251], [6.603, 7.572, 9.251], [5.83, 0.379, 9.336], [2.729, 7.081, 9.336], [0.58, 4.411, 9.484], [4.746, 11.113, 9.484], [4.017, 3.929, 9.612], [0.913, 10.623, 9.62], [2.123, 2.962, 9.951], [6.301, 9.653, 9.958], [5.997, 3.922, 10.154], [2.888, 10.649, 10.194], [0.889, 6.354, 10.338], [5.081, 13.035, 10.345], [3.792, 5.723, 10.511], [7.945, 12.399, 10.542], [6.148, 1.372, 11.116], [3.064, 8.1, 11.104], [1.86, 0.716, 11.221], [6.044, 7.414, 11.279], [4.039, 3.272, 11.627], [0.933, 9.904, 11.699], [0.657, 4.101, 11.749], [4.864, 10.762, 11.753], [6.029, 3.146, 12.169], [2.951, 9.85, 12.175], [2.186, 2.607, 12.117], [6.332, 9.293, 12.16], [8.34, 13.373, 12.303], [4.084, 6.623, 12.314], [7.539, 6.12, 12.342], [4.552, 12.856, 12.371], [5.624, 5.243, 12.717], [2.653, 12.049, 12.752], [2.23, 6.109, 12.888], [6.548, 12.802, 13.058], [0.406, 1.883, 13.006], [4.49, 8.518, 13.082], [3.42, 1.28, 13.093], [7.429, 7.906, 13.349], [5.213, 11.956, 15.136], [7.128, 13.629, 15.077], [6.533, 16.172, 15.132], [5.866, 18.641, 15.007], [9.902, 12.754, 15.013], [9.109, 15.343, 15.075], [8.485, 17.833, 15.118], [7.772, 20.389, 15.161], [7.05, 22.936, 15.171], [11.831, 14.528, 15.112], [11.112, 16.999, 15.12], [10.485, 19.493, 15.019], [9.65, 22.064, 15.033], [7.962, 11.118, 15.141], [12.411, 21.243, 15.088], [11.612, 23.679, 15.169], [6.422, 10.918, 17.201], [8.361, 12.605, 17.172], [7.628, 15.096, 17.184], [6.942, 17.618, 17.188], [10.998, 11.76, 17.18], [10.296, 14.262, 17.147], [9.592, 16.784, 17.174], [8.906, 19.294, 17.173], [8.162, 21.807, 17.238], [5.674, 13.435, 17.208], [12.254, 15.958, 17.213], [11.553, 18.457, 17.146], [10.836, 20.97, 17.142], [10.112, 23.48, 17.199], [6.208, 20.128, 17.159], [12.781, 22.653, 17.227], [5.27, 11.997, 19.332], [7.22, 13.672, 19.332], [6.511, 16.186, 19.332], [5.802, 18.699, 19.332], [9.878, 12.835, 19.332], [9.17, 15.348, 19.332], [8.461, 17.861, 19.332], [7.752, 20.374, 19.332], [7.043, 22.888, 19.332], [11.828, 14.51, 19.332], [11.119, 17.023, 19.332], [10.411, 19.537, 19.332], [9.702, 22.05, 19.332], [7.929, 11.159, 19.332], [12.36, 21.212, 19.332], [11.652, 23.725, 19.332], [6.393, 10.88, 21.46], [8.342, 12.556, 21.46], [7.634, 15.069, 21.46], [6.925, 17.582, 21.46], [11.001, 11.718, 21.46], [10.292, 14.231, 21.46], [9.583, 16.744, 21.46], [8.875, 19.257, 21.46], [8.166, 21.771, 21.46], [5.684, 13.393, 21.46], [12.242, 15.906, 21.46], [11.533, 18.42, 21.46], [10.824, 20.933, 21.46], [10.116, 23.446, 21.46], [6.216, 20.095, 21.46], [12.774, 22.608, 21.46]]}, "run_times": ["search of a film's placings with PET-MAD (136 atoms): 121 s on 16 vCPUs (AMD EPYC).", "r²SCAN+rVV10 relaxation of a slab, 5 runs (64 to 136 atoms): 77 to 439 s each on 16 vCPUs (AMD EPYC, Intel Xeon).", "r²SCAN+rVV10 levels of a slab (136 atoms): 112 s on 16 vCPUs (AMD EPYC)."]}